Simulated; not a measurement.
{"formula": "Fe3Co4Ga", "space_group": "P4/mmm", "property": "relaxed structure and formation energy", "method": {"name": "r²SCAN", "program": "dft", "known_error": "On magnetic metals in our tests, it missed measured formation enthalpies by 0.08 eV per atom and volumes by 2% on average. Its competing phases and elements may have used one too. Put on one zero, their energies agreed within 0.13 meV per atom in nine of ten, but about one magnetic run in fifty ended in another state."}, "notes": ["A learned potential took the relaxation's first steps, and DFT finished it. No distortion of lower symmetry was looked for, except any that an order of spins or orbitals brings, so the crystal may be unstable against one.", "The hull is built from a list of measured and predicted phases of these elements, in the same method. Most of those were relaxed by a learned potential and then loosely by DFT, which in a few left the potential's cell as it was.", "In our tests the cohesive energies of 22 transition metals missed by 0.4 eV per atom on average, and a compound carries its elements' errors in proportion.", "The states at the Fermi level are averaged over about 0.1 eV.", "A label such as Fe1 counts that element's sites, in the structure's order.", "The formation energy is relative to ferromagnetic bcc Fe, ferromagnetic fcc Co (lower in r²SCAN than its usual form) and α-Ga.", "Our list of phases has no other structure of this formula, so none was compared.", "r²SCAN puts the magnetic metals Cr, Fe and Co too low in energy beside many of their compounds, so one that has been made can seem unstable, most of all where that element is among its competing phases. In our tests, the formation energies of CoSb, Co₂P, Zr₂Co, HfCo₂, FeGe, FeSi and Cr₃Si lay about 0.1 to 0.2 eV per atom above measured ones, but those of Pt's alloys with Cr or Fe (CrPt₃, FePt, FePt₃ and Fe₃Pt) lay about as far below.", "r²SCAN can give a metal moments that are too large, or that the real one lacks, and can choose the wrong order."], "values": {"formation_energy_eV_per_atom": -0.242, "energy_above_hull_meV_per_atom": 0, "cohesive_energy_eV_per_atom": 4.71, "band_gap_eV": 0.0, "states_at_fermi_level_per_eV_per_atom": 0.17, "unenhanced_sommerfeld_coefficient_mJ_per_K2_per_mol_of_atoms": 0.4, "density_g_per_cm3": 8.56, "volume_Å3_per_atom": 11.47, "magnetic_order": "ferromagnetic", "kind_of_order_is_decided_in_this_method": true, "net_moment_μB_per_formula_unit": 14.97, "dimensions_of_bonding": 3, "is_polar": false, "nearest_neighbours_Å": {"Fe–Co": 2.44, "Co–Ga": 2.48}, "neighbours": {"Fe1": "8 Co at 2.44 Å and 6 Fe at 2.84 Å", "Fe2": "8 Co at 2.48 Å, 4 Ga at 2.84 Å and 2 Fe at 2.84 Å", "Fe3": "8 Co at 2.44 Å, 4 Fe at 2.84 Å and 2 Ga at 2.84 Å", "Co": "6 Fe (4 at 2.44 and 2 at 2.48 Å), 2 Ga at 2.48 Å and 6 Co (1 at 2.77, 4 at 2.84 and 1 at 2.92 Å)", "Ga": "8 Co at 2.48 Å and 6 Fe at 2.84 Å"}, "lowest_mixture_of_other_formulas": [{"formula": "Fe2Co3Ga", "space_group": "P-3m1", "share_of_atoms": 0.75, "formation_energy_eV_per_atom": -0.25, "structure_is_from": "Alexandria"}, {"formula": "FeCo", "space_group": "Pm-3m", "share_of_atoms": 0.25, "formation_energy_eV_per_atom": -0.219, "structure_is_from": "the Materials Project"}], "energy_above_that_mixture_meV_per_atom": 0}, "structure": {"cell": {"a": 4.016, "c": 5.69}, "sites": [["Fe", "1a", 0, 0, 0], ["Fe", "1b", 0, 0, 0.5], ["Fe", "1c", 0.5, 0.5, 0], ["Co", "4i", 0, 0.5, 0.2435], ["Ga", "1d", 0.5, 0.5, 0.5]], "relaxed_in": "r²SCAN", "before_relaxation": {"source": "a calculated one from the Alexandria database", "space_group": "P4/mmm", "cell": {"a": 4.038, "c": 5.714}, "sites": [["Fe", "1a", 0, 0, 0], ["Fe", "1b", 0, 0, 0.5], ["Fe", "1c", 0.5, 0.5, 0], ["Co", "4i", 0, 0.5, 0.2443], ["Ga", "1d", 0.5, 0.5, 0.5]]}}, "notes_on_the_results": {"notes": ["The relaxed crystal is itself among the listed phases, one from Alexandria."]}, "run_times": {"relaxation_and_ground_state": ["The learned potential PET-OMat, first guess at the structure, which DFT may not use (8 atoms): 8 s on 4 vCPUs (AMD EPYC).", "r²SCAN single point, 17 runs: from 6 s (8 atoms, 96 k-points, spin-polarised) to 66 s (16 atoms, 245 k-points, spin-polarised, light settings) on 4 vCPUs, summing to 6.9 min.", "r²SCAN relaxation (8 atoms, 392 k-points, spin-polarised, 4 steps): 8 s on 16 vCPUs (AMD EPYC).", "r²SCAN relaxation, 2 runs (spin-polarised): 20 s (8 atoms, 392 k-points, 5 steps) and 2.7 min (16 atoms, 200 k-points, 8 steps) on 4 vCPUs.", "r²SCAN single point, 4 runs (8 atoms, 490 k-points, spin-polarised, light settings): 2.3 to 6.3 min each on 4 vCPUs, summing to 15 min.", "r²SCAN single point with band energies (8 atoms, 864 k-points, bands at 205 k-points, spin-polarised): 43 s on 4 vCPUs (Intel Xeon Platinum 8488C).", "Together these used 1.7 vCPU-hours."]}}